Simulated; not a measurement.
{"formula": "Ba3Pt2In3", "space_group": "Cmcm", "property": "Bader charges", "method": {"name": "r²SCAN, with Bader's analysis of the density", "program": "our DFT code", "known_error": "In our tests on over 100 crystals, our DFT code's and VASP's mean charges of an element differed by 0.01 e in the median, and by about 0.3 e at most, in perchlorates, where our DFT code's match a calculation with all the electrons."}, "notes": ["Sites are numbered by element in the order of the structure's list, and are given only where an element's atoms differ by 0.05 e or more.", "A Bader charge is not an oxidation state: in a salt it's usually smaller, and in an alloy it also counts how the atoms share the space.", "Our own script averages the atoms' charges, and gives any maximum of the density on a bond between two like atoms of a non-metal or metalloid to those atoms.", "Electrons between the atoms, as in an electride, count as an atom's unless the density has a maximum there.", "The values leave out spin–orbit coupling."], "structure": {"cell": {"a": 4.523, "b": 12.441, "c": 17.543}, "sites": [["Ba", "4c", 0, 0.1577, 0.25], ["Ba", "8f", 0, 0.4478, 0.104], ["Pt", "8f", 0, 0.2578, 0.6137], ["In", "4c", 0, 0.8618, 0.25], ["In", "8f", 0, 0.1718, 0.0374]], "relaxed_in": "r²SCAN", "starting_structure": "a calculated one from the Alexandria database"}, "values": {"mean_charges_e": {"Ba": 1.18, "Pt": -1.46, "In": -0.21}, "charges_of_unlike_sites_e": {"In1": -0.6, "In2": -0.02}, "mean_basin_volumes_Å3": {"Ba": 29.8, "Pt": 31.9, "In": 31.2}}, "ground_state": {"method": "r²SCAN", "program": "our DFT code", "energy_above_hull_meV_per_atom": 37, "magnetic_order": "none"}, "run_times": {"this_property": ["Our DFT code, r²SCAN single point with Bader charges (16 atoms, 192 k-points): 22 s on 16 vCPUs (AMD EPYC)."]}}